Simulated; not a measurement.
{"formula": "SrNiO3", "space_group": "Pm-3m", "property": "lattice thermal conductivity", "of": {"temperature_K": 300}, "method": {"name": "the phonons' Boltzmann equation with three-phonon, four-phonon and isotope scattering but none by electrons or spins, and wave-like tunnelling between branches, on forces from r²SCAN+U", "program": "The DFT code, phono3py 4.13 and FourPhonon 1.3, with our own scripts for the force constants", "known_error": "In our tests near 300 K, some in PBEsol, crystals that were too anharmonic for this method or had imaginary modes came out at 0.3 to 4 times the measured value."}, "notes": ["The crystal is taken as perfectly ordered, and any mixing of its elements on one kind of site, as in a solid solution, would usually lower the conductivity, and greatly if their masses differ widely.", "The supercells' electrons are smeared by 0.2 eV, which weakens any anomaly that comes from the Fermi surface.", "Wavevectors q are in the reciprocal axes of the conventional cell.", "The remaining notes are on the crystal's structure and ground state.", "r²SCAN+U can choose the wrong magnetic order, or give one to a crystal that really has none."], "caution": "Some of these results are doubtful; see the notes after them.", "structure": {"cell": {"a": 3.833}, "sites": [["Sr", "1a", 0, 0, 0], ["Ni", "1b", 0.5, 0.5, 0.5], ["O", "3c", 0, 0.5, 0.5]], "relaxed_in": "r²SCAN+U (U = 2.4 eV on Ni)", "starting_structure": "a calculated one from the Materials Project"}, "values": {"conductivity_W_per_m_K": null}, "ground_state": {"method": "r²SCAN+U", "program": "dft", "energy_above_hull_meV_per_atom": 147, "magnetic_order": "ferrimagnetic"}, "notes_on_the_results": {"notes": ["The conductivity isn't settled, since at 300 K the calculated widths of its phonons are on average 18.4% of their frequencies, counting none as over 100%, and we trust this perturbation theory only up to 8%. Without four-phonon scattering, whose calculated rates are unsure once they are so high, the mean width would be 9.9%. The fitted force constants give no imaginary phonon.", "The solution itself came to 1.91 W/(m K), as a mean over directions. That and the figures below may be far off, and count as no values. In our tests, crystals that were too anharmonic mostly came out at 0.4 to 0.9 times their measured conductivities, but CuI at 4 times. The force constants were fitted to the forces in 24 randomly displaced supercells, without the long-range forces of Born charges, which need a gap.", "The forces are those of the ferrimagnetic state that was calculated, at 0 K. Its spins or orbitals then have less symmetry than the crystal, so the fit averages the force constants over their domains, and misses the harmonic forces by 3.0%. Heat that the spins carry is left out, and so is their scattering of phonons. That scattering would lower the lattice's part, above all where the spins are disordered. In r²SCAN+U the crystal has no gap, or one of under 0.1 eV. Heat that electrons carry, which is most of a good metal's, is left out, and so is their scattering of phonons. In our test, InAs, InSb and black phosphorus, whose calculated gaps are under 0.1 eV, came within 13% of their measured conductivities. Cu, TiC and θ-TaN came within 15% of the lattice's part in published calculations that have that scattering, but W was 4 times as high. Al was about 2 to 3.5 times as high as published even without it. TiN, HfN, TaC and NbC, which were checked for their high values, were 4 to 9 times as high as published lattice parts.", "The heat capacity is 3.20 MJ/(m³ K). In displacements as large as classical thermal motion's, the cubic forces are 27% of the harmonic ones. The strongest bonds set that figure, which says little of a loosely held atom. Over all the modes, most of which carry little heat, the phonons' widths are on average 18.4% of their frequencies, and would be 9.9% without four-phonon scattering. Four-phonon collisions make 27% of the scattering of those that carry the heat.", "Half of the heat is carried by phonons below 117 cm⁻¹, and nine tenths below 326, in a spectrum that reaches 535 and whose widest gap runs from 354 to 455. Half is carried by free paths of over 1.4 nm, in modes that hold 4.8% of the heat capacity. Half is carried by phonons that are faster than 3.1 km/s, and half by those that live longer than 0.44 ps. These medians follow whichever modes still carry the heat, so more scattering can raise them.", "By frequency, in steps of 50 cm⁻¹ from zero, the shares of the heat are 17, 29, 8, 10, 14, 12, 2, 0, 0 and 6%, with 3% above 500. By branch, counted from the lowest at each wavevector, the first 6 carry 14, 15, 23, 3, 4 and 4%, and the other 9 together 38%.", "These are the 8 modes with the largest shares of the heat on this mesh of 2,197 wavevectors, each with its number of equivalent wavevectors, its frequency, speed and lifetime, and their joint share: branch 3 at q = (1/13, 1/13, 0), ×12, 59 cm⁻¹, 5.8 km/s, 3.4 ps, 5.0%; branch 3 at q = (1/13, 0, 0), ×6, 43 cm⁻¹, 6.2 km/s, 4.8 ps, 4.8%; branch 3 at q = (2/13, 1/13, 0), ×24, 88 cm⁻¹, 4.6 km/s, 2.0 ps, 3.0%; branch 2 at q = (1/13, 0, 0), ×6, 22 cm⁻¹, 3.3 km/s, 7.0 ps, 2.0%; branch 1 at q = (1/13, 0, 0), ×6, 22 cm⁻¹, 3.3 km/s, 7.0 ps, 2.0%; branch 3 at q = (1/13, 1/13, 1/13), ×8, 70 cm⁻¹, 5.3 km/s, 2.6 ps, 2.0%; branch 1 at q = (1/13, 1/13, 0), ×12, 31 cm⁻¹, 3.2 km/s, 4.2 ps, 2.0%; branch 3 at q = (2/13, 1/13, 1/13), ×24, 94 cm⁻¹, 4.2 km/s, 1.7 ps, 2.0%. The modes nearest Γ also stand for the longer waves that the mesh misses, so their shares, and those of the lowest frequencies, depend on the mesh. The four-phonon rates are sampled at random, so the lifetime and share of a mode that is scattered mostly that way can be far off.", "It would be 41% higher without four-phonon scattering, the same with one isotope of each element, and 1% lower by relaxation times, which treat every collision as resisting the flow. Tunnelling between modes gives 25% of it, or 0.48 W/(m K), which is left out of the shares of the heat above. Our own correction for the longest sound waves, which phono3py's mesh samples poorly, gives 6% of the conductivity. In grains of 100 nm, whose walls scatter every phonon, it is 1.82 W/(m K), or 95% as much. That includes 0.48 W/(m K) of tunnelling, which was calculated again with the walls' scattering added to the modes' widths. Of the heat in those grains, tunnelling aside, half is carried below 144 cm⁻¹ and nine tenths below 347, and the lowest three branches carry 49%. Tunnelling isn't calculated again for the mean values without four-phonon scattering and with one isotope of each element, but is held at 0.48 W/(m K).", "By the fitted force constants, the lowest optical mode at Γ is 164 cm⁻¹, with 53% of its kinetic energy on Sr, 36% on Ni and 11% on O; and the lowest mode of the waves that double the cell, at R, is 52 cm⁻¹, with 100% of its kinetic energy on O. A mode can be low because its atoms are heavy, so these shares needn't show which atom is held most loosely.", "At 300 K its phonons are strongly damped. Heat then also shifts their frequencies, which is left out, and can change the value by a third or more.", "A separate calculation of its harmonic spectrum, by frozen waves, found no imaginary mode at its own wavevectors.", "The remaining notes are on the crystal's structure and ground state.", "The crystal's relaxation began in space group Pnma with 20 atoms in the primitive cell, and ended within 0.03 Å of the higher symmetry of space group Pm-3m.", "The crystal lies 147 meV per atom above another structure of this formula, one from our own calculations in space group Pnma.", "The crystal comes out as a metal with its U, which suits insulators: a U favours moments, and an order of charges or orbitals that would open a gap can be missed."]}, "run_times": {"this_property": ["Drawing of randomly displaced supercells: 2 s on 4 vCPUs (AMD EPYC).", "r²SCAN+U single point, 28 runs (spin-polarised): from 53 s (60 atoms, 36 k-points) to 6.3 min (100 atoms, 48 k-points) on 16 vCPUs, summing to 73 min.", "phono3py and FourPhonon, phonon Boltzmann transport with three-phonon scattering and randomly sampled four-phonon processes, after a fit of force constants to given forces (5 atoms, 2,197 three-phonon q-points): 89 s on 16 vCPUs (Intel Xeon).", "Together these used 20 vCPU-hours."]}}